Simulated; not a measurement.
{"formula": "La6Ir2O", "space_group": "P2_1/c", "property": "orbital make-up of the electronic states", "method": {"name": "r²SCAN, with Löwdin's projections of the states", "program": "our DFT code", "known_error": "In our tests on 61 crystals, our DFT code and VASP agreed within 0.05 eV on a centre and 1 point on a share nine times in ten, but another choice of orbitals often changes a share by 10 to 60% of itself, and typically moves a centre by 0.1 eV, or by 0.3 for an early metal's d and 0.7 for a metal's p."}, "notes": ["Our DFT code projects the states on free atoms' orbitals, made orthogonal by Löwdin's method, and our own script averages over energy, so counts and shares are approximate.", "A shell's centre is the mean energy of the middle 80% of its filled states, over all its element's atoms, and its marks are the means around their 10% and 90% points. Its count includes its share of the bonds, so a formally empty shell has one too.", "What a shell has below the lowest energy that is counted, as in the 2s bands of N, O and F, is left out, so its count can be short.", "Energies are from the Fermi level, and states are counted down to −12 eV. A shell may have gaps between its marks, so its centre is a mean and needn't be a level. Weight in a distant band can pull a mark far out, and the centre too.", "Densities of states are of both spins, and are converged to about 5%, except beside narrow peaks and in dips. Those at the Fermi level are averaged over about 0.1 eV, so beside a steep edge they take in its tail.", "The rest of the states lies in shells that aren't named, such as most elements' outer s, or in no orbital, as between the atoms. Most metals' empty p shells aren't projected on, so their neighbours' counts and shares take in part of that weight.", "The d shell of La is wide enough to take in part of the neighbours' states, so its weight in the filled states and at the Fermi level can be too high.", "The f shell of La is empty in the free atom, so its count is mixed in from other states, and its weight in the filled states and at the Fermi level depends much on the projection.", "These states are calculated without spin–orbit coupling, which would split Ir 5d."], "structure": {"cell": {"a": 6.713, "b": 7.318, "c": 11.991, "beta": 122.04}, "sites": [["La", "4e", 0.1133, 0.179, 0.438], ["La", "4e", 0.2525, 0.6581, 0.4313], ["La", "4e", 0.3652, 0.0481, 0.2366], ["Ir", "4e", 0.1817, 0.1083, 0.7352], ["O", "2a", 0, 0, 0]], "relaxed_in": "r²SCAN", "starting_structure": "a calculated one from the Alexandria database"}, "values": {"filled_shells": {"La 5d": {"electrons_per_atom": 2.1, "centre_eV": -1.79, "lower_mark_eV": -4.2, "upper_mark_eV": -0.2}, "La 4f": {"electrons_per_atom": 0.2, "centre_eV": -1.95, "lower_mark_eV": -4.2, "upper_mark_eV": -0.2}, "Ir 5d": {"electrons_per_atom": 7.9, "centre_eV": -2.68, "lower_mark_eV": -3.2, "upper_mark_eV": -2.1}, "O 2p": {"electrons_per_atom": 4.7, "centre_eV": -5.03, "lower_mark_eV": -5.1, "upper_mark_eV": -4.4}}, "states_at_the_fermi_level_per_eV_per_atom": 0.74, "mean_states_per_eV_per_atom_in_ranges_from_the_fermi_level": {"−1.5 to 0 eV": 0.74, "−0.3 to 0 eV": 0.95, "0 to 0.3 eV": 0.81, "0 to 1.5 eV": 1.1}, "shares_at_the_fermi_level_percent": {"La 5d": 70, "La 4f": 7, "Ir 5d": 7, "O 2p": 1, "the rest": 15}, "states_at_the_fermi_level_per_eV_per_atom_of_its_element": {"La 5d": 0.79, "La 4f": 0.082, "Ir 5d": 0.23, "O 2p": 0.049}}, "ground_state": {"method": "r²SCAN", "program": "our DFT code", "energy_above_hull_meV_per_atom": 30, "magnetic_order": "none"}, "notes_on_the_results": {"notes": ["Within 1.5 eV of the Fermi level the density of states, per eV and atom and averaged over about 0.1 eV, is highest (1.50) at the upper end of that range. Within 1.5 eV of the Fermi level it is lowest (0.098) at the lower end of that range."]}, "run_times": {"this_property": ["Our DFT code, r²SCAN single point with density of states (18 atoms, 120 k-points, 630-point k-mesh for the density of states): 2.5 min on 16 vCPUs (AMD EPYC)."]}}